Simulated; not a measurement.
{"formula": "Pd2PtAg6", "space_group": "C2/m", "property": "Bader charges", "method": {"name": "r²SCAN, with Bader's analysis of the density", "program": "our DFT code", "known_error": "In our tests on over 100 crystals, our DFT code's and VASP's mean charges of an element differed by 0.01 e in the median, and by about 0.3 e at most, in perchlorates, where our DFT code's match a calculation with all the electrons."}, "notes": ["A Bader charge is not an oxidation state: in a salt it's usually smaller, and in an alloy it also counts how the atoms share the space.", "Our own script averages the atoms' charges, and gives any maximum of the density on a bond between two like atoms of a non-metal or metalloid to those atoms.", "Electrons between the atoms, as in an electride, count as an atom's unless the density has a maximum there.", "The values leave out spin–orbit coupling."], "values": {"mean_charges_e": {"Pd": -0.16, "Pt": -0.47, "Ag": 0.13}, "mean_basin_volumes_Å3": {"Pd": 16.7, "Pt": 19.4, "Ag": 15.8}}, "structure": {"cell": {"a": 8.983, "b": 4.061, "c": 8.527, "beta": 108.31}, "sites": [["Pd", "4i", 0.3344, 0, 0.4454], ["Pt", "2a", 0, 0, 0], ["Ag", "4i", 0.0033, 0, 0.3363], ["Ag", "4i", 0.3317, 0, 0.7751], ["Ag", "4i", 0.3342, 0, 0.1115]], "relaxed_in": "r²SCAN", "starting_structure": "a calculated one from the Alexandria database"}, "ground_state": {"method": "r²SCAN", "program": "our DFT code", "energy_above_hull_meV_per_atom": 26, "magnetic_order": "none"}, "run_times": {"this_property": ["Our DFT code, r²SCAN single point with Bader charges (9 atoms, 576 k-points): 16 s on 16 vCPUs (AMD EPYC)."]}}